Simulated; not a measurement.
{"series": "Knocking atoms off bare α-Al₂O₃(0001), then modified (O replaced by 2 F: 1 in the cell, or 0.7 per nm²), along the normal", "what_changes": "the kicked atoms", "about": "These values are gathered from the members' own records, and the series may have further members that aren't given here. A pair of members is compared in the methods that have both. The methods disagree on it if two put it in opposite orders, each by more than any stated margin, and it's otherwise too close to tell if one is within that margin. Signs are counted likewise. A percentage is null where the mean size is within the margin. Agreement between methods doesn't show that they're right.", "quantities": [{"quantity": "the least kick that takes it off, in eV", "methods_and_checks": ["Molecular dynamics in r²SCAN in VASP, on few k-points, with each threshold found to within 3%. Where surfaces are compared, each has one site, chosen for its few bonds to the host, and beside a foreign atom if any is. It needn't be the easiest site. A group's atoms all get the same velocity, and the threshold for a recoil of just one of them could be quite different. A sample was searched again in other functionals. Three thresholds in r²SCAN were checked against electron-beam damage. A threshold's largest part is the energy to free an atom, which was checked by 24 elements' cohesive energies, without zero-point or spin–orbit terms. In r²SCAN those are a mean of 0.36 eV (6%) off, and the differences between elements 0.51 eV (25%), of which 94% have the right sign. The three thresholds meet the marks that were set beforehand, and those differences miss theirs, of 20%. Neither check has a surface of this sort, so it's unchecked."], "members": [{"member": "AlF from atom 108, with 7 bonds to Al and O", "note": "A weaker kick tears the group apart, so this doesn't show how strongly its leading atom is held. It probably has to squeeze past another atom. Its own record lists doubts.", "r²SCAN": 38.8}, {"member": "AlF from atom 132, with 3 bonds to F and O", "r²SCAN": 14.9}, {"member": "F from atom 140, with 3 bonds to Al", "r²SCAN": 14.7}]}, {"quantity": "the frozen removal energy, in eV", "methods_and_checks": ["In VASP, on few k-points. The energy to take the kicked atoms far away with every atom frozen, theirs and the slab's, as single points on the r²SCAN structure. The slab and the free atoms are each neutral, and each the lowest that a few starting spins led to. The other methods start from r²SCAN's electronic states, and only rVV10 has long-range dispersion. Nothing relaxes, so it's more than a desorption energy. It can't be measured."], "members": [{"member": "AlF from atom 108, with 7 bonds to Al and O", "note": "Its own record lists doubts.", "r²SCAN": 14.21, "r²SCAN+rVV10": 14.49, "PBEsol": 13.39, "RPBE": 11.54, "HSE06": 14.21}, {"member": "AlF from atom 132, with 3 bonds to F and O", "r²SCAN": 10.74, "r²SCAN+rVV10": 10.93, "PBEsol": 10.63, "RPBE": 9.43, "HSE06": 10.45}, {"member": "F from atom 140, with 3 bonds to Al", "r²SCAN": 7.89, "r²SCAN+rVV10": 7.99, "PBEsol": 7.95, "RPBE": 7.09, "HSE06": 7.57}], "agreement": {"margin": 0.1, "all methods": {"on_each_member's_sign": {"agree": 3, "disagree": 0}, "on_each_pair's_order": {"agree": 3, "disagree": 0}}, "r²SCAN+rVV10 against r²SCAN": {"on_each_member's_sign": {"agree": 3, "disagree": 0}, "on_each_pair's_order": {"agree": 3, "disagree": 0}, "mean_difference": 0.19, "mean_absolute_difference_as_percent_of_the_mean_size": 1.7, "mean_absolute_difference_in_changes_between_members_as_percent_of_their_mean_size": 2.8}, "PBEsol against r²SCAN": {"on_each_member's_sign": {"agree": 3, "disagree": 0}, "on_each_pair's_order": {"agree": 3, "disagree": 0}, "mean_difference": -0.29, "mean_absolute_difference_as_percent_of_the_mean_size": 3.0, "mean_absolute_difference_in_changes_between_members_as_percent_of_their_mean_size": 13.9}, "RPBE against r²SCAN": {"on_each_member's_sign": {"agree": 3, "disagree": 0}, "on_each_pair's_order": {"agree": 3, "disagree": 0}, "mean_difference": -1.59, "mean_absolute_difference_as_percent_of_the_mean_size": 14.6, "mean_absolute_difference_in_changes_between_members_as_percent_of_their_mean_size": 29.6}, "HSE06 against r²SCAN": {"on_each_member's_sign": {"agree": 3, "disagree": 0}, "on_each_pair's_order": {"agree": 3, "disagree": 0}, "mean_difference": -0.203, "mean_absolute_difference_as_percent_of_the_mean_size": 1.9, "mean_absolute_difference_in_changes_between_members_as_percent_of_their_mean_size": 5.1}}}]}